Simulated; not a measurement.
{"title": "Diffusion of Ga through Mo₂C, by Mo vacancies", "series": ["Ga in conducting carbides, on a metal's site", "Guests in Mo₂C, on the Mo site"], "method": "Plane-wave PAW DFT in our DFT code, in a neutral periodic cell of the ideal crystal, of fixed size, at 0 K, with no zero-point energy or spin–orbit coupling. The learned potential PET-OMat-S 1.0 proposed starting structures, and gives none of the values. r²SCAN relaxed them with quicker settings: a 2×2×2 k-mesh, a smearing of 0.2 eV, coarser grids, larger cores for a host's late metals, and plane waves that fade out around 390 eV. r²SCAN's energies are single points at those structures, on a 6×6×5 mesh (interpolated from a coarser one) with that cutoff at 450 eV and a search for lower electronic and magnetic states, and are extrapolated from a smearing of 0.1 eV to none. PBEsol, RPBE and optB86b-vdW gave single points on the coarse mesh, with spin only where r²SCAN has moments and with those structures stretched to each one's own lattice, and take r²SCAN's correction for the mesh.", "search": "The potential found 51 forms and tried 158 paths between them. r²SCAN then made 20 relaxations, screened the saddles that could matter by single points, and made 22 climbing-image elastic bands, from bent starts. No saddle's vibrations were calculated. The search allows one vacancy, within 5.6 Å of the guest, and at most one host atom on a wrong site, so it leaves out clusters of vacancies. This is diffusion through the perfect lattice, while in a real film grain boundaries are often much faster.", "definitions": "The migration barrier is the highest saddle of the lowest path found on which the guest can travel without end, over the defect's lowest form. The pair has to travel as a whole, so the vacancy must also get round the guest, or leave it and come back. A binding energy is positive where the two attract. The activation energies are the highest saddle over the lone guest on its site, with and without the cost of making the vacancy, and hold at low temperature while few guests are paired. But where a vacancy costs less than the binding energy, most guests on these sites are paired in equilibrium, so the one with equilibrium vacancies counts from the pair, and equals the migration barrier. Clusters aren't allowed for. A guest that prefers another sort of site has to pay that difference too. A removed host atom goes to a reservoir at either of two limits. Each is where the host meets that pure element (body-centred cubic Mo; diamond) or, if that comes first, where the other element's vacancies cost nothing. Each method has its own limits, which are named as in r²SCAN. These are outer bounds, which ignore antisites, the host's other compounds and any that the guest would form. A relaxation volume is by how much the defect would swell the crystal at a fixed shape (which the bulk modulus also assumes), and directions are on the conventional cell's three axes.", "known_errors": "Against measurements, the main method's activation energies with equilibrium vacancies, taken at a pure element's chemical potential or midway between the two and not at these records' narrower limits, were 51% off on average (2.25 eV, and at worst 101% too high, for Mo in MoSi₂) for 10 cases in TiC, ZrC, NbC, NiAl, MoSi₂, TiSi₂, CoSi₂ and TiN, and 9 were too high. That misses our mark for the values. The other functionals erred alike. The cell's size and the search's limits explain a part. The rest, which wasn't tested, is probably that real samples are off stoichiometry, and diffuse by clusters of defects or along boundaries. So diffusion in a real film may be many decades faster. The barrier wasn't checked apart from the other terms. In tests, a final mesh 1.6 times as dense moved 9 barriers by 0.01 eV on average (0.4% of their size, and 0.03 eV at most), and 21 vacancies' formation energies by 0.03 eV on average (1.4% of their size, and 0.13 eV at most). Cells of twice the size moved 14 barriers by 0.09 eV on average (3.0% of their size, and 0.39 eV at most), and 12 vacancies' formation energies by 0.07 eV on average (2.3% of their size, and 0.29 eV at most). VASP in our DFT code's place moved 7 barriers by 0.01 eV on average (0.3% of their size, and 0.02 eV at most), and 4 vacancies' formation energies by 0.01 eV on average (0.3% of their size, and 0.02 eV at most). The search can miss a lower path or form. Of 53 routes that a test searched again, twice as hard and with other potentials, 4 ended with a saddle or a resting form over 0.1 eV lower, and 2 with one that much higher, by up to 23% of the barrier. Binding energies are less sure in proportion. The denser mesh moved 7 of them by 0.03 eV on average (9% of their size, and 0.06 eV at most), and the larger cells moved 10 by 0.04 eV (10%, and 0.14 eV at most).", "host": {"name": "Mo₂C", "structure": "anti-α-PbO₂ type", "space_group": "Pbcn (60)", "r²SCAN lattice constants, Å": [4.725, 6.052, 5.209], "r²SCAN bulk modulus, GPa": 308, "supercell": "144 sites, at least 12.05 Å from their images", "formation energy, eV per atom": {"r²SCAN": -0.17, "PBEsol": -0.2, "RPBE": -0.18, "optB86b-vdW": -0.19}, "r²SCAN mean Bader charges, e": {"Mo": 0.8, "C": -1.61}, "r²SCAN chemical potentials, in eV from the pure elements'": {"Mo-rich": {"Mo": 0.0, "C": -0.51}, "C-rich": {"Mo": -0.25, "C": 0.0}}}, "values": {"migration barrier, eV": {"r²SCAN": 2.99, "PBEsol": 2.96, "RPBE": 2.95, "optB86b-vdW": 2.95}, "vacancy's formation energy, eV": {"against pure Mo": {"r²SCAN": 2.52, "PBEsol": 2.93, "RPBE": 2.46, "optB86b-vdW": 2.77}, "Mo-rich": {"r²SCAN": 2.52, "PBEsol": 2.93, "RPBE": 2.46, "optB86b-vdW": 2.77}, "C-rich": {"r²SCAN": 2.27, "PBEsol": 2.63, "RPBE": 2.19, "optB86b-vdW": 2.49}}, "activation energy with equilibrium vacancies, eV": {"Mo-rich": {"r²SCAN": 4.95, "PBEsol": 5.48, "RPBE": 4.91, "optB86b-vdW": 5.24}, "C-rich": {"r²SCAN": 4.7, "PBEsol": 5.17, "RPBE": 4.63, "optB86b-vdW": 4.96}}, "binding energy of the lowest pair, eV": {"r²SCAN": 0.56, "PBEsol": 0.41, "RPBE": 0.5, "optB86b-vdW": 0.49}, "activation energy at a fixed concentration of vacancies, eV": {"r²SCAN": 2.43, "PBEsol": 2.55, "RPBE": 2.45, "optB86b-vdW": 2.47}, "r²SCAN binding energy of a pair 5.21 Å apart, partly with the quicker settings, eV": 0.03, "the path's highest hop that moves the guest": {"note": "Only converged hops that the travel needs count here, and not any that merely lead to its start, so the printed path can have a higher one.", "in which": "the guest moves 2.97 Å", "its top over the lowest pair, eV": {"r²SCAN": 0.78, "PBEsol": 0.7, "RPBE": 0.73, "optB86b-vdW": 0.75}}, "directions": "That barrier is for travel within the (0 1 0) plane or any equivalent. A vacancy that goes further than 5.6 Å from the guest wasn't tried, and might open more directions at that barrier.", "migration barrier in all three dimensions (an upper bound), eV": {"r²SCAN": 3.1, "PBEsol": 3.04, "RPBE": 3.07, "optB86b-vdW": 2.95}, "agreement": "r²SCAN, PBEsol, RPBE and optB86b-vdW put the migration barrier from 2.95 to 2.99 eV, a spread of 1% of r²SCAN's value."}, "rates": {"about": "Each is log₁₀ of a rate in s⁻¹, as ν exp(−E/kT) with that functional's energy. ν is 4.1 THz, the frequency in a sine-shaped well of the limiting hop's r²SCAN height, length and mass. That leaves out the entropy and the number of equivalent hops, which can add two or more decades, and an error of 0.1 eV is 0.75 decades at 400 °C.", "one pair's passages over the highest saddle": {"100 °C": {"r²SCAN": -27.7, "PBEsol": -27.4, "RPBE": -27.3, "optB86b-vdW": -27.3}, "400 °C": {"r²SCAN": -9.7, "PBEsol": -9.6, "RPBE": -9.5, "optB86b-vdW": -9.5}, "800 °C": {"r²SCAN": -1.4, "PBEsol": -1.3, "RPBE": -1.3, "optB86b-vdW": -1.3}}}, "the lowest form, in r²SCAN": {"form": "The guest lies off the sites, 1.51 Å from the nearest. Empty sites: Mo (1.5 Å from the guest), Mo (1.5 Å from the guest).", "guest's nearest atoms' distances, Å": {"C": [2.01, 2.61], "Mo": [2.52, 2.52]}, "guest's Bader charge, e": 0.46, "guest's Bader volume, Å³": 14.2, "guest's moment, μB": 0.0, "relaxation volume, Å³": -1.8, "atoms around the guest (x y z from it, Å)": "C 0.00 -2.01 0.00; Mo -1.31 1.18 -1.80; Mo 1.30 1.17 1.81; C 2.39 1.06 0.01; C -2.39 1.06 -0.01; Mo -1.18 -1.95 -1.67; Mo 1.18 -1.96 1.67; Mo 1.20 2.59 -0.87; Mo -1.20 2.58 0.87; C 2.30 -0.43 -2.57; C -2.30 -0.43 2.57"}, "the highest saddle, in r²SCAN": {"on a hop in which": "an atom of Mo moves 2.79 Å", "that atom's nearest atoms' distances, Å": {"C": [2.03, 2.33, 2.35], "Mo": [2.51, 2.51]}, "guest's nearest atoms' distances, Å": {"C": [2.12, 2.17, 2.25], "Mo": [2.66]}, "guest's Bader charge, e": 0.7, "guest's Bader volume, Å³": 12.2, "guest's moment, μB": 0.0, "relaxation volume, Å³": -2.5, "atoms around the guest (x y z from it, Å)": "C -1.38 -0.15 1.59; C -1.38 1.33 -1.02; C 1.02 -1.69 -1.09; Mo 2.17 1.36 0.72; Mo -0.20 1.36 2.48; Mo 2.19 -1.73 0.66; Mo 2.13 -0.12 -1.93; Mo -0.23 2.91 -0.14; Mo -2.54 1.40 0.71; Mo -1.36 -2.18 1.57; Mo -0.20 1.37 -2.74; Mo -2.61 -0.08 -1.92; Mo -0.18 -1.70 -2.78; Mo -0.09 -3.25 -0.31; C 0.98 2.90 1.58"}, "path": {"about": "Energies here are r²SCAN's with the quicker settings, over form A, which is the lowest with the final ones. These hops can be repeated without end, and each round advances the guest by 2.6 Å along [0 0 1] on average.", "forms": {"A": {"energy, eV": 0.0, "form": "The guest lies off the sites, 1.51 Å from the nearest. Empty sites: Mo (1.5 Å from the guest), Mo (1.5 Å from the guest)."}, "B": {"energy, eV": 0.44, "form": "The guest is on a site of Mo, 0.18 Å from its centre. Empty site: Mo (3.1 Å from the guest)."}, "C": {"energy, eV": 0.54, "form": "The guest is on a site of Mo, 0.25 Å from its centre. Empty site: Mo (3.1 Å from the guest)."}, "D": {"energy, eV": 0.64, "form": "The guest is on a site of Mo, 0.25 Å from its centre. Empty site: Mo (3.1 Å from the guest)."}, "E": {"energy, eV": 0.38, "form": "The guest is on a site of Mo, 0.22 Å from its centre. Empty site: Mo (2.9 Å from the guest)."}}, "hops": [{"from": "A", "to": "B", "in which": "an atom of Mo moves 2.87 Å and the guest moves 1.38 Å", "top, eV": 2.82}, {"from": "B", "to": "C", "in which": "an atom of Mo moves 2.97 Å", "top, eV": 2.67}, {"from": "C", "to": "D", "in which": "an atom of Mo moves 3.07 Å", "top, eV": 2.84}, {"from": "D", "to": "E", "in which": "an atom of Mo moves 2.79 Å", "top, eV": 2.95}, {"from": "E", "to": "B", "in which": "the guest moves 2.97 Å", "top, eV": 0.78}, {"from": "B", "to": "A", "in which": "an atom of Mo moves 2.87 Å and the guest moves 1.38 Å", "top, eV": 2.82}]}, "run_times": ["r²SCAN relaxation of the perfect supercell, in our DFT code (144 atoms): 133 s on 16 vCPUs (AMD EPYC).", "r²SCAN single points at the full cutoff, on the fine mesh with a search for lower electronic states, and on the coarse mesh, in our DFT code, 2 runs (143 to 144 atoms): 696 to 727 s each on 32 vCPUs (AMD EPYC).", "single points in PBEsol, RPBE, optB86b-vdW, in our DFT code, 2 runs (143 to 144 atoms): 348 to 395 s each on 8 vCPUs (AMD EPYC).", "relaxations of a reference crystal or molecule in each functional, in our DFT code, 8 runs (1 to 12 atoms): 5 to 183 s each on 8 vCPUs (AMD EPYC, Intel Xeon).", "a search for forms and paths with the learned potential PET-OMat-S 1.0, which only proposes structures (143 atoms): 1,319 s on 8 vCPUs (Intel Xeon).", "a stretch of the search for the lowest path, which is many r²SCAN relaxations and elastic bands, in our DFT code (143 atoms): 763 s on one H100.", "r²SCAN single points at the full cutoff, on the fine mesh with a search for lower electronic states, and on the coarse mesh, in our DFT code, 10 runs (143 to 144 atoms): 43 to 77 s each on one H100.", "single points in PBEsol, RPBE, optB86b-vdW, in our DFT code, 2 runs (143 to 144 atoms): 12 to 110 s each on one H100.", "a search for single sites' forms with the learned potential PET-OMat-S 1.0, which only proposes structures, 2 runs (143 to 144 atoms): 113 to 343 s each on 4 vCPUs (AMD EPYC, Intel Xeon).", "r²SCAN relaxations of one site, in our DFT code, 2 runs (143 to 144 atoms): 235 to 1,645 s each on 8 vCPUs (AMD EPYC, AMD EPYC 9755)."]}